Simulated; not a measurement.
{"formula": "C13H9ClFNO", "space_group": "Cc", "property": "orbital make-up of the electronic states", "method": {"name": "r²SCAN+rVV10, with Löwdin's projections of the states", "program": "our DFT code", "known_error": "In our tests on 61 crystals, our DFT code and VASP agreed within 0.05 eV on a centre and 1 point on a share nine times in ten, but another choice of orbitals often changes a share by 10 to 60% of itself, and typically moves a centre by 0.1 eV, or by 0.3 for an early metal's d and 0.7 for a metal's p."}, "notes": ["Our DFT code projects the states on free atoms' orbitals, made orthogonal by Löwdin's method, and our own script averages over energy, so counts and shares are approximate.", "A shell's centre is the mean energy of the middle 80% of its filled states, over all its element's atoms, and its marks are the means around their 10% and 90% points. Its count includes its share of the bonds, so a formally empty shell has one too.", "Energies are from the valence-band top, and states are counted down to −12 eV. A shell may have gaps between its marks, so its centre is a mean and needn't be a level. Weight in a distant band can pull a mark far out, and the centre too.", "The shares of the highest filled and the lowest empty state are means over any states that are degenerate with them. Those within 0.3 eV can differ, since a flatter band nearby can outweigh that state.", "The rest of the states lies in shells that aren't named, such as most elements' outer s, or in no orbital, as between the atoms.", "The remaining notes are on the crystal's structure and ground state.", "In a crystal of molecules, the gap in r²SCAN+rVV10 was typically 35 to 45% narrower than by G₀W₀ in our tests."], "caution": "Some of these results are doubtful; see the notes after them.", "structure": {"cell": {"a": 22.357, "b": 5.341, "c": 9.589, "beta": 107.05}, "sites": [["C", "4a", 0, 0.0091, 0], ["C", "4a", 0.0136, 0.2095, 0.0955], ["C", "4a", 0.1427, 0.2285, 0.8411], ["C", "4a", 0.1459, 0.4223, 0.9399], ["C", "4a", 0.1954, 0.0867, 0.8464], ["C", "4a", 0.2025, 0.4759, 0.0442], ["C", "4a", 0.2518, 0.1404, 0.9515], ["C", "4a", 0.2555, 0.3357, 0.0504], ["C", "4a", 0.3478, 0.0873, 0.5727], ["C", "4a", 0.3909, 0.4237, 0.448], ["C", "4a", 0.4018, 0.2217, 0.5445], ["C", "4a", 0.4396, 0.4374, 0.9259], ["C", "4a", 0.4637, 0.159, 0.6179], ["H", "4a", 0.0616, 0.2615, 0.1505], ["H", "4a", 0.0988, 0.1878, 0.7593], ["H", "4a", 0.1047, 0.468, 0.4352], ["H", "4a", 0.1934, 0.0654, 0.2701], ["H", "4a", 0.2056, 0.3709, 0.6201], ["H", "4a", 0.3, 0.3786, 0.1295], ["H", "4a", 0.315, 0.0179, 0.3543], ["H", "4a", 0.3431, 0.4775, 0.3919], ["H", "4a", 0.4303, 0.2759, 0.855], ["O", "4a", 0.343, 0.0689, 0.6971], ["N", "4a", 0.3056, 0.0011, 0.9518], ["Cl", "4a", 0.4799, 0.0902, 0.2383], ["F", "4a", 0.0482, 0.1225, 0.4802]], "relaxed_in": "r²SCAN+rVV10", "starting_structure": "a measured one from the Crystallography Open Database"}, "values": {"filled_shells": {"C 2p": {"electrons_per_atom": 2.7, "centre_eV": -4.63, "lower_mark_eV": -9.4, "upper_mark_eV": -0.6}, "H 1s": {"electrons_per_atom": 0.7, "centre_eV": -5.73, "lower_mark_eV": -9.7, "upper_mark_eV": -2.9}, "O 2p": {"electrons_per_atom": 4.7, "centre_eV": -2.99, "lower_mark_eV": -6.7, "upper_mark_eV": -0.4}, "N 2p": {"electrons_per_atom": 3.8, "centre_eV": -5.57, "lower_mark_eV": -10.2, "upper_mark_eV": -0.6}, "Cl 3p": {"electrons_per_atom": 5.0, "centre_eV": -3.06, "lower_mark_eV": -6.4, "upper_mark_eV": -1.1}, "F 2p": {"electrons_per_atom": 5.3, "centre_eV": -5.84, "lower_mark_eV": -9.1, "upper_mark_eV": -3.0}}, "shares_within_0.3_eV_of_the_valence_band_top_percent": {"C 2p": 66, "N 2p": 17, "O 2p": 11, "Cl 3p": 4, "F 2p": 1, "the rest": 1}, "shares_within_0.3_eV_of_the_conduction_band_bottom_percent": {"C 2p": 79, "O 2p": 7, "N 2p": 3, "F 2p": 1, "Cl 3p": 1, "H 1s": 1, "the rest": 6}, "shares_of_the_highest_filled_state_percent": {"C 2p": 69, "N 2p": 19, "O 2p": 10, "the rest": 1}, "shares_of_the_lowest_empty_state_percent": {"C 2p": 78, "O 2p": 7, "N 2p": 3, "Cl 3p": 2, "F 2p": 1, "H 1s": 1, "the rest": 8}}, "ground_state": {"method": "r²SCAN+rVV10", "program": "our DFT code", "energy_above_hull_meV_per_atom": 274, "magnetic_order": "none"}, "notes_on_the_results": {"notes": ["What a shell has below the lowest energy that is counted, as in the 2s bands of N, O and F, is left out, so its count can be short. That limit may run through a band here, so the marks and centres of N 2p may depend on it.", "The remaining notes are on the crystal's structure and ground state.", "Its volume ends 6% smaller than in the measured structure from which it began. The calculation leaves out thermal and zero-point expansion."]}, "run_times": {"this_property": ["Our DFT code, r²SCAN+rVV10 single point with density of states (52 atoms, 75 k-points, 726-point k-mesh for the density of states): 6.6 min on 16 vCPUs (Intel Xeon)."]}}